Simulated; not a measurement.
{"formula": "CsCdPuSe3", "space_group": "Cmcm", "property": "refractive index and optical absorption", "method": {"name": "r²SCAN+rVV10 by independent particles, moved to HSE06's gap, without excitons, local fields, phonons or spin–orbit coupling", "program": "dft", "known_error": "We have no test on magnets, and in our tests on 54 other crystals with direct gaps over 1.2 eV, it missed the refractive index measured below the gap by 3% on average."}, "notes": ["Spin–orbit coupling, which is left out, splits a partly filled f shell, and may change the gap and this spectrum markedly.", "The onsets share the error of HSE06's gap. We have no test on such magnets, and in our tests on four magnetic dioxides of actinides HSE06 missed the measured gap by 0.3 eV on average.", "Coordinates of k are in the reciprocal axes of the conventional cell.", "The remaining notes are on the crystal's structure and ground state.", "A partly filled 5f shell has several states in r²SCAN, and a calculation can end in one that is up to 0.1 eV per atom above the lowest, with another gap and another ranking of the magnetic orders.", "r²SCAN puts the filled 5f levels of plutonium too high and the empty ones too low, so the real gap may be much wider than r²SCAN's.", "r²SCAN+rVV10 can choose the wrong magnetic order, or give one to a crystal that really has none."], "caution": "Some of these results are doubtful; see the notes after them.", "values": {"refractive_index_at_long_wavelengths": 2.22, "electronic_permittivity": 4.91, "refractive_index_at_589_nm": 2.33, "refractive_index_at_589_nm_by_polarisation": {"along a": 2.41, "along b": 2.2, "along c": 2.38}, "birefringence_at_long_wavelengths": 0.149, "birefringence_at_589_nm": 0.218, "abbe_number": null, "onset_of_direct_absorption_at_1_per_μm_eV": 2.73, "onset_above_band_gap_eV": 0.56, "onset_of_direct_absorption_at_10_per_μm_eV": 2.98, "direct_absorption_at_589_nm_per_μm": 0, "efficiency_of_an_ideal_solar_cell_0.5_μm_thick_by_direct_absorption_percent": 8.1}, "structure": {"cell": {"a": 4.336, "b": 15.725, "c": 11.283}, "sites": [["Cs", "4c", 0, 0.257, 0.25], ["Cd", "4c", 0, 0.5413, 0.25], ["Pu", "4a", 0, 0, 0], ["Se", "4c", 0, 0.9393, 0.25], ["Se", "8f", 0, 0.3778, 0.5489]], "relaxed_in": "r²SCAN+rVV10", "starting_structure": "a calculated one from the Open Quantum Materials Database"}, "ground_state": {"method": "r²SCAN+rVV10", "program": "dft", "energy_above_hull_meV_per_atom": 0, "magnetic_order": "ferromagnetic", "kind_of_order_is_decided_in_this_method": false}, "notes_on_the_results": {"notes": ["Every transition is moved up by 1.71 eV, which makes the least direct gap 2.43 eV, as in HSE06. The band gap in HSE06 is 2.17 eV, and without phonons nothing is absorbed between the two.", "The transition across r²SCAN+rVV10's least direct gap, at the zone-boundary point k = (0.5, 0.5, 0), is forbidden or nearly so: its Kane energy 2|p|²/m is under 0.01 eV. The first transition at that point whose mean Kane energy is 1 eV or more lies 2.41 eV higher.", "Direct absorption that is under 1 per μm, but can still matter in a thick piece, begins at the least direct gap of 2.43 eV.", "Some polarisation reaches 1 per μm at 2.59 eV, and at 3.16 eV all of them do, a spread of 0.57 eV. By axis, it is first reached at 2.84 eV along a, 3.16 eV along b and 2.59 eV along c.", "Up to 9 eV, the mean ε₂, smoothed by 0.1 eV, has peaks of 1.6 at 3.0 eV and 8.0 at 6.7 eV.", "The mean index rises by 0.1281 from 656 to 486 nm, for an Abbe number of 10.4, which doesn't count, since the crystal absorbs at or near those wavelengths.", "Sunlight (AM1.5G) offers 11.1 mA/cm² above the band gap of 2.17 eV, of which a film 500 nm thick on a mirror, with no reflection at its front, absorbs 4.8 by direct transitions. With only the radiative loss of a perfect absorber with that gap, a film's efficiency would be 8.1%. That is as uncertain as the absorption near the edge.", "The shift exceeds the gap that it corrects, so the strength of the absorption near the edge is uncertain. Where that absorption is strong, the index is uncertain too, even at long wavelengths. In a magnet one shift for all transitions is crude, and those within an ion's own shell, which colour many such crystals, are missing. With Pu, spin–orbit coupling could lower the edge by anything from almost nothing to about 1.2 eV, and no value from this spectrum is corrected for that. If p, d or f levels of Pu form a band edge, spin–orbit coupling mixes them, which can brighten a weak or forbidden transition, though not one that parity forbids, and can shrink the spread between polarisations. r²SCAN+rVV10 misplaces the f levels of Pu, so the transitions from or to them are unreliable.", "The remaining notes are on the crystal's structure and ground state.", "The ground state's moments on plutonium are the spins alone, without the orbital moments that spin–orbit coupling brings. The real moments on plutonium, and their order, may be quite different, or they may vanish.", "The magnetic order is undecided, since the lowest states are too close to rank with confidence."]}, "run_times": {"this_property": ["HSE06 single point with band energies, 2 runs (12 atoms, 24 k-points, bands at 6 k-points, spin-polarised): 11 to 15 min each on 16 vCPUs (Intel Xeon).", "PBEsol+U single point, 2 runs (12 atoms, 10 k-points, spin-polarised): 25 to 90 s each on 4 vCPUs (Intel Xeon).", "PBEsol+U search for the lowest filling of the orbitals (12 atoms, 10 k-points, spin-polarised, light settings): 2.9 min on 4 vCPUs (Intel Xeon).", "r²SCAN+rVV10 single point with independent-particle optics, 2 runs (12 atoms, 120 k-points, spin-polarised): 98 s (1 k-point for the optics, 44 empty bands) and 15 min (91 empty bands, k·p interpolation between the k-points) on 16 vCPUs (Intel Xeon).", "Together these used 12 vCPU-hours."]}}